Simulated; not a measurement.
{"formula": "AgTeCl", "space_group": "C2/m", "property": "optical response and colour of a metal", "method": {"name": "r²SCAN+rVV10", "program": "dft", "known_error": "In our tests on 21 metals, its reflectance near 633 nm missed the measured one by 4 percentage points in the median, but by 19 to 28 in copper, TiN and AuAl₂, and in an earlier test by 38 in VN."}, "notes": ["The spectrum is that of independent particles, without local fields or spin–orbit coupling. The free electrons' damping isn't calculated, but taken as 0.1 eV. The transitions between bands are smeared by 0.1 eV, and their lifetimes, which would smooth peaks and dips, are left out.", "A reflectance is a flat surface's at normal incidence, and the colour is that of its mirror reflection in daylight. They and ε are means over polarisations. The film is free-standing and has that mean ε, and the sunlight is AM1.5G. The sphere is far smaller than the wavelength, and a value for a range is a mean over photon energy. The dip is the lowest clear local minimum from 390 to 750 nm, and its place is only rough.", "r²SCAN+rVV10 puts the filled d bands of Ag too high, so any transitions from them begin too low, in a true metal by some tenths of an eV. Local fields would change ε most for light polarised perpendicular to its layers.", "The lowest plasmon is taken as the first energy at which ε₁ rises through zero with an ε₂ under 2, or under 5 if that zero is sharp. The strongest peak of energy loss can lie far higher."], "values": {"unscreened_plasma_energy_of_free_electrons_eV": 2.41, "least_unscreened_plasma_energy_over_polarisations_eV": 1.01, "polarisation_of_plasmon_and_onset": "in the direction in which the crystal conducts best", "lowest_plasmon_eV": 5.04, "interband_onset_eV": null, "reflectance_percent": {"450 nm": 19, "550 nm": 27, "633 nm": 23, "650 nm": 22}, "permittivity_at_633_nm": {"ε1": 4.9, "ε2": 3.4}, "dip_in_reflectance": {"wavelength_nm": 390, "reflectance_percent": 18}, "interband_ε2": {"0.5 eV": 23, "0.75 eV": 7.1, "1 eV": 2.2, "1.25 eV": 1.4, "1.5 eV": 1.9, "2 eV": 3.5, "3 eV": 2.1, "5 eV": 3.1}, "colour_CIELAB": {"L*": 57, "a*": -6, "b*": 10, "C*": 12}, "sunlight_absorbed_by_an_opaque_piece_percent": 70, "daylight_through_a_10_nm_film_percent": 65, "width_of_hyperbolic_range_eV": 0.76, "absorption_of_a_small_sphere_in_water_um2_per_um3": {"400 to 700 nm": 15, "700 to 1350 nm": 11}, "mean_interband_ε2_from_800_to_2500_nm": 5.4}, "structure": {"cell": {"a": 8.987, "b": 7.761, "c": 4.968, "beta": 94.73}, "sites": [["Ag", "4g", 0, 0.2368, 0], ["Te", "4i", 0.3925, 0, 0.2936], ["Cl", "4i", 0.1412, 0, 0.7764]], "relaxed_in": "r²SCAN+rVV10", "starting_structure": "a calculated one from the Alexandria database"}, "ground_state": {"method": "r²SCAN+rVV10", "program": "dft", "energy_above_hull_meV_per_atom": 110, "magnetic_order": "none"}, "notes_on_the_results": {"notes": ["The free electrons' plasma energy is 2.41 eV (3.6 at 7° from c, 1.9 along b and 1.0 nearly perpendicular to the bc plane). The plasmon is given for light polarised in the direction in which the crystal conducts best. That polarisation's ε₁ first rises through zero at 1.78 eV, but with an ε₂ of 3.8 that is too damped to count as a plasmon. With such a loss a zero counts only if its width is under a fifth of its energy, and this one's width is 1.21 eV. The lowest zero that is sharp, or has little loss, is the plasmon at 5.04 eV.", "Up to 8 eV, the mean ε₂ of the transitions between bands has local peaks of 4.6 at 2.2 eV, 9.3 at 4.1 eV and 5.9 at 6.4 eV. For light polarised in the direction in which the crystal conducts best, the ε₂ of the transitions between bands is already over 1 at 0.3 eV, the lowest energy that is looked at, so no onset is given. A clear window, in which it stays under 1 just above the plasmon, is looked for only where the plasmon lies under 5 eV.", "At 633 nm, depending on the polarisation, the reflectance runs from 19 to 26%, a contrast of 7 points.", "Between 0.5 and 5 eV, a small sphere of it in water absorbs with its most prominent peak at 1.43 eV, where its cross-section for each volume is 24 μm² per μm³ and ε is −3.6 + 2.4i for the polarisation that absorbs most. By 5 eV that cross-section has risen further, to 57. The sphere's plasmon needs ε₁ near −3.5 and a small ε₂.", "From 0.74 eV to 1.50 eV the crystal is hyperbolic: ε₁ is negative for one polarisation and positive for another, and in both larger in size than ε₂. The loss matters least at 1.12 eV, where ε is −13 + 3.2i at 5° from c and 5.2 + 0.95i nearly perpendicular to the bc plane. Its lower end is set by the positive ε₁, and just beyond it ε is 3.7 + 3.8i nearly perpendicular to the bc plane. Its upper end is set by the negative ε₁, and just beyond it ε is −2.6 + 2.7i along c."]}, "run_times": {"this_property": ["r²SCAN+rVV10 single point with independent-particle optics (6 atoms, 360 k-points, 180-point k-mesh for the optics, 91 bands, k·p interpolation between the k-points): 1.7 min on 4 vCPUs (Intel Xeon)."]}}